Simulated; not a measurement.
{"formula": "LaY2Mg3Ir3", "space_group": "Amm2", "property": "Mössbauer parameters", "of": {"nucleus": "193Ir"}, "method": {"name": "r²SCAN", "program": "dft", "known_error": "These runs use's own PAW data, which differ from the ground state's."}, "notes": ["Spin–orbit coupling is left out, which can move the gradients at and beside Ir. In our tests it moved some heavy elements' by next to nothing, and Bi's in Bi₂Se₃ by over half.", "Where the asymmetry is near 1, the signs and Vzz's axis say little."], "caution": "Some of these results are doubtful; see the notes after them.", "values": {"sites": {"Ir1": {"isomer_shift_mm_per_s": 1.79, "quadrupole_splitting_mm_per_s": -0.26, "Vzz_1e21_V_per_m2": -1.5, "asymmetry": 0.81, "Vzz_axis": "along c"}, "Ir2": {"isomer_shift_mm_per_s": 2.29, "quadrupole_splitting_mm_per_s": 2.56, "Vzz_1e21_V_per_m2": 15.2, "asymmetry": 0.78, "Vzz_axis": "along a"}}, "mean_isomer_shift_mm_per_s": 2.12}, "structure": {"cell": {"a": 4.11, "b": 12.611, "c": 7.329}, "sites": [["La", "2a", 0, 0, 0], ["Y", "4d", 0, 0.205, 0.3797], ["Mg", "2b", 0.5, 0, 0.3465], ["Mg", "4e", 0.5, 0.1228, 0.7011], ["Ir", "2a", 0, 0, 0.5776], ["Ir", "4e", 0.5, 0.1698, 0.082]], "relaxed_in": "r²SCAN", "starting_structure": "a calculated one from the Open Quantum Materials Database"}, "ground_state": {"method": "r²SCAN", "program": "dft", "energy_above_hull_meV_per_atom": 14, "magnetic_order": "none"}, "notes_on_the_results": {"notes": ["The parameters are for atoms at rest. Velocities are for the γ ray of 73 keV. The splitting has the sign of eQVzz, for the ground level's tabulated quadrupole moment Q of +751 mb (Stone, IAEA, INDC(NDS)-0833, 2021). A site's number counts its element's sites in the structure's order.", "At Ir1, a coarser mesh of k-points changes the quadrupole splitting by 0.03 mm/s.", "By Löwdin's projections in the DFT code, Ir1's d orbitals hold 8.62 electrons, and dxy + dx²−y² − (dxz + dyz)/2 − dz² is +0.03, with z along the axis of Vzz; Ir2's d orbitals hold 8.39 electrons, and dxy + dx²−y² − (dxz + dyz)/2 − dz² is +0.04, with z along the axis of Vzz. These counts move charge from anions to cations, so they compare only between sites with like neighbours, and to about 0.03 electron. A positive imbalance makes Vzz more positive, but uneven p orbitals, which aren't counted, often outweigh it.", "The isomer shift is against Ir metal, from the density at the nucleus by a straight line that is fitted to the measured shifts of 7 sites. So few sites make the known error itself unsure, and five of them are complex ions, which we calculated in salts of our own choice."]}, "run_times": {"this_property": ["r²SCAN single point with electric field gradients (9 atoms, 2,112 k-points): 4.0 min on 4 vCPUs (Intel Xeon).", "r²SCAN single point with electric field gradients on a coarser k-mesh as a check (9 atoms, 960 k-points): 81 s on 4 vCPUs (Intel Xeon).", "r²SCAN single point (9 atoms, 448 k-points): 45 s on 4 vCPUs (AMD EPYC).", "Together these used 24 vCPU-minutes."]}}